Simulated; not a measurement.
{"series": "Responses to fields and strains: Hf0.5Zr0.5O2 with 2 X on cation sites and 1 anion vacancy, in a cell of 32 formula units, as a (111) film at -2% strain", "what_changes": "the element X", "about": "These values are gathered from the members' own records, and the series may have further members that aren't given here. A pair of members is compared in the methods that have both. The methods disagree on it if two put it in opposite orders, each by more than any stated margin, and it's otherwise too close to tell if one is within that margin. Signs are counted likewise. A percentage is null where the mean size is within the margin. Agreement between methods doesn't show that they're right.", "quantities": [{"quantity": "the polar phase's static permittivity normal to the film", "methods_and_checks": ["DFT, for one domain at 0 K, from structures that the learned potential PET-MAD proposed. Each functional has its own relaxations. Against measurements, the static permittivity of stress-free cells in r²SCAN+rVV10 had errors of −31 to +145% (8 values) in HfO2 and its alloys and −11 to +27% (6 values) in ZrO2 and its alloys."], "members": [{"member": "Al", "note": "In every method the polar cell lies 40 to 41% of the way from the pure phase to the tetragonal phase, so its piezoelectric constants can be far from an undistorted one's. The polar phase's ions don't respond linearly to fields of ±1 MV/cm in r²SCAN+rVV10, so its linear values may hold only for much smaller ones.", "r²SCAN+rVV10": 26.1, "r²SCAN": 26.6}, {"member": "Y", "r²SCAN+rVV10": 22.7, "r²SCAN": 23.4, "PBEsol": 24.1, "LDA": 22.7}, {"member": "La", "r²SCAN+rVV10": 28.0, "r²SCAN": 26.1, "PBEsol": 27.1, "LDA": 24.5}, {"member": "Gd", "r²SCAN+rVV10": 23.0, "r²SCAN": 23.8, "PBEsol": 24.4, "LDA": 23.0}, {"member": "Ga", "note": "No value in r²SCAN+rVV10. It relaxed to a structure nearer to the tetragonal phase."}, {"member": "Sc", "r²SCAN+rVV10": 22.4, "r²SCAN": 23.0, "PBEsol": 23.7, "LDA": 22.4}, {"member": "Er", "r²SCAN+rVV10": 22.6, "r²SCAN": 23.3, "PBEsol": 23.9, "LDA": 22.6}, {"member": "Lu", "r²SCAN+rVV10": 22.3, "r²SCAN": 23.0, "PBEsol": 23.6, "LDA": 22.3}], "agreement": {"margin": 0.3, "all methods": {"on_each_member's_sign": {"agree": 7, "disagree": 0}, "on_each_pair's_order": {"agree": 14, "disagree": 1, "too_close_to_tell": 6}}, "r²SCAN against r²SCAN+rVV10": {"on_each_member's_sign": {"agree": 7, "disagree": 0}, "on_each_pair's_order": {"agree": 14, "disagree": 1, "too_close_to_tell": 6}, "mean_difference": 0.3, "mean_absolute_difference_as_percent_of_the_mean_size": 3.5, "mean_absolute_difference_in_changes_between_members_as_percent_of_their_mean_size": 34.5}, "PBEsol against r²SCAN+rVV10": {"on_each_member's_sign": {"agree": 6, "disagree": 0}, "on_each_pair's_order": {"agree": 9, "disagree": 0, "too_close_to_tell": 6}, "mean_difference": 0.967, "mean_absolute_difference_as_percent_of_the_mean_size": 5.4, "mean_absolute_difference_in_changes_between_members_as_percent_of_their_mean_size": 38.8}, "LDA against r²SCAN+rVV10": {"on_each_member's_sign": {"agree": 6, "disagree": 0}, "on_each_pair's_order": {"agree": 9, "disagree": 0, "too_close_to_tell": 6}, "mean_difference": -0.583, "mean_absolute_difference_as_percent_of_the_mean_size": 2.5, "mean_absolute_difference_in_changes_between_members_as_percent_of_their_mean_size": 57.6}}}, {"quantity": "the polar phase's e33, in C/m²", "methods_and_checks": ["DFT, for one domain at 0 K, from structures that the learned potential PET-MAD proposed. Each functional has its own relaxations. Signs are for an axis along the polarisation, as counted from the fluorite structure. This quantity wasn't checked against measurements in HfO2 or ZrO2."], "members": [{"member": "Al", "note": "In every method the polar cell lies 40 to 41% of the way from the pure phase to the tetragonal phase, so its piezoelectric constants can be far from an undistorted one's. The polar phase's ions don't respond linearly to fields of ±1 MV/cm in r²SCAN+rVV10, so its linear values may hold only for much smaller ones.", "r²SCAN+rVV10": -1.1, "r²SCAN": -0.96}, {"member": "Y", "r²SCAN+rVV10": -1.82, "r²SCAN": -1.54, "PBEsol": -1.7, "LDA": -2.03}, {"member": "La", "r²SCAN+rVV10": -2.24, "r²SCAN": -1.49, "PBEsol": -1.65, "LDA": -2.21}, {"member": "Gd", "r²SCAN+rVV10": -1.92, "r²SCAN": -1.63, "PBEsol": -1.78, "LDA": -2.13}, {"member": "Ga", "note": "No value in r²SCAN+rVV10. It relaxed to a structure nearer to the tetragonal phase."}, {"member": "Sc", "r²SCAN+rVV10": -1.67, "r²SCAN": -1.43, "PBEsol": -1.59, "LDA": -1.86}, {"member": "Er", "r²SCAN+rVV10": -1.81, "r²SCAN": -1.53, "PBEsol": -1.68, "LDA": -2.01}, {"member": "Lu", "r²SCAN+rVV10": -1.73, "r²SCAN": -1.46, "PBEsol": -1.62, "LDA": -1.91}], "agreement": {"margin": 0.015, "all methods": {"on_each_member's_sign": {"agree": 7, "disagree": 0}, "on_each_pair's_order": {"agree": 17, "disagree": 3, "too_close_to_tell": 1}}, "r²SCAN against r²SCAN+rVV10": {"on_each_member's_sign": {"agree": 7, "disagree": 0}, "on_each_pair's_order": {"agree": 17, "disagree": 3, "too_close_to_tell": 1}, "mean_difference": 0.321, "mean_absolute_difference_as_percent_of_the_mean_size": 18.3, "mean_absolute_difference_in_changes_between_members_as_percent_of_their_mean_size": 48.4}, "PBEsol against r²SCAN+rVV10": {"on_each_member's_sign": {"agree": 6, "disagree": 0}, "on_each_pair's_order": {"agree": 11, "disagree": 3, "too_close_to_tell": 1}, "mean_difference": 0.195, "mean_absolute_difference_as_percent_of_the_mean_size": 10.5, "mean_absolute_difference_in_changes_between_members_as_percent_of_their_mean_size": 77.3}, "LDA against r²SCAN+rVV10": {"on_each_member's_sign": {"agree": 6, "disagree": 0}, "on_each_pair's_order": {"agree": 14, "disagree": 0, "too_close_to_tell": 1}, "mean_difference": -0.16, "mean_absolute_difference_as_percent_of_the_mean_size": 9.1, "mean_absolute_difference_in_changes_between_members_as_percent_of_their_mean_size": 37.9}}}, {"quantity": "the polar phase's d33 with its plane clamped, in pm/V", "methods_and_checks": ["DFT, for one domain at 0 K, from structures that the learned potential PET-MAD proposed. Each functional has its own relaxations. Signs are for an axis along the polarisation, as counted from the fluorite structure. This quantity wasn't checked against measurements in HfO2 or ZrO2."], "members": [{"member": "Al", "note": "In every method the polar cell lies 40 to 41% of the way from the pure phase to the tetragonal phase, so its piezoelectric constants can be far from an undistorted one's. The polar phase's ions don't respond linearly to fields of ±1 MV/cm in r²SCAN+rVV10, so its linear values may hold only for much smaller ones.", "r²SCAN+rVV10": -3.86, "r²SCAN": -6.0}, {"member": "Y", "r²SCAN+rVV10": -3.41, "r²SCAN": -3.57, "PBEsol": -3.28, "LDA": -3.0}, {"member": "La", "r²SCAN+rVV10": -15.5, "r²SCAN": -6.51, "PBEsol": -6.28, "LDA": -5.24}, {"member": "Gd", "r²SCAN+rVV10": -3.91, "r²SCAN": -4.13, "PBEsol": -3.72, "LDA": -3.39}, {"member": "Ga", "note": "No value in r²SCAN+rVV10. It relaxed to a structure nearer to the tetragonal phase."}, {"member": "Sc", "r²SCAN+rVV10": -2.7, "r²SCAN": -2.83, "PBEsol": -2.65, "LDA": -2.39}, {"member": "Er", "r²SCAN+rVV10": -3.33, "r²SCAN": -3.48, "PBEsol": -3.21, "LDA": -2.93}, {"member": "Lu", "r²SCAN+rVV10": -3.02, "r²SCAN": -3.16, "PBEsol": -2.94, "LDA": -2.66}], "agreement": {"margin": 0.05, "all methods": {"on_each_member's_sign": {"agree": 7, "disagree": 0}, "on_each_pair's_order": {"agree": 20, "disagree": 0, "too_close_to_tell": 1}}, "r²SCAN against r²SCAN+rVV10": {"on_each_member's_sign": {"agree": 7, "disagree": 0}, "on_each_pair's_order": {"agree": 20, "disagree": 0, "too_close_to_tell": 1}, "mean_difference": 0.864, "mean_absolute_difference_as_percent_of_the_mean_size": 33.4, "mean_absolute_difference_in_changes_between_members_as_percent_of_their_mean_size": 82.5}, "PBEsol against r²SCAN+rVV10": {"on_each_member's_sign": {"agree": 6, "disagree": 0}, "on_each_pair's_order": {"agree": 15, "disagree": 0}, "mean_difference": 1.63, "mean_absolute_difference_as_percent_of_the_mean_size": 30.7, "mean_absolute_difference_in_changes_between_members_as_percent_of_their_mean_size": 69.2}, "LDA against r²SCAN+rVV10": {"on_each_member's_sign": {"agree": 6, "disagree": 0}, "on_each_pair's_order": {"agree": 15, "disagree": 0}, "mean_difference": 2.04, "mean_absolute_difference_as_percent_of_the_mean_size": 38.5, "mean_absolute_difference_in_changes_between_members_as_percent_of_their_mean_size": 75.3}}}, {"quantity": "the tetragonal phase's static permittivity normal to the film, with its fourfold axis at about 55° to the film's normal", "methods_and_checks": ["DFT, for one domain at 0 K, from structures that the learned potential PET-MAD proposed. Each functional has its own relaxations. Against measurements, the static permittivity of stress-free cells in r²SCAN+rVV10 had errors of −31 to +145% (8 values) in HfO2 and its alloys and −11 to +27% (6 values) in ZrO2 and its alloys."], "members": [{"member": "Al", "note": "In every method the tetragonal cell has distorted with the cell's own period, and only 27 to 46% of the Hf and Zr that could have eight bonds keep them. That can halve its permittivity.", "r²SCAN+rVV10": 25.2, "r²SCAN": 23.2, "PBEsol": 24.0, "LDA": 35.9}, {"member": "Y", "note": "In r²SCAN+rVV10, r²SCAN and PBEsol the tetragonal cell has distorted with the cell's own period, and only 50 to 61% of the Hf and Zr that could have eight bonds keep them. That can halve its permittivity. The other methods are in a less distorted form.", "r²SCAN+rVV10": 37.9, "r²SCAN": 36.9, "PBEsol": 39.5, "LDA": 40.9}, {"member": "La", "note": "In every method the tetragonal cell has distorted with the cell's own period, and only 23 to 46% of the Hf and Zr that could have eight bonds keep them. That can halve its permittivity.", "r²SCAN+rVV10": 26.5, "r²SCAN": 30.3, "PBEsol": 27.7, "LDA": 27.2}, {"member": "Gd", "note": "In every method the tetragonal cell has distorted with the cell's own period, and only 30 to 50% of the Hf and Zr that could have eight bonds keep them. That can halve its permittivity.", "r²SCAN+rVV10": 31.0, "r²SCAN": 30.2, "PBEsol": 31.6, "LDA": 36.0}, {"member": "Ga", "note": "In every method the tetragonal cell has distorted with the cell's own period, and only 27 to 50% of the Hf and Zr that could have eight bonds keep them. That can halve its permittivity. In r²SCAN+rVV10 the tetragonal cell would deform if it were wholly free, so its permittivity is only that of a held cell. The other methods weren't tested for that.", "r²SCAN+rVV10": 39.9, "r²SCAN": 24.0, "PBEsol": 25.2, "LDA": 44.2}, {"member": "Sc", "note": "In r²SCAN+rVV10, r²SCAN and PBEsol the tetragonal cell has distorted with the cell's own period, and only 34 to 53% of the Hf and Zr that could have eight bonds keep them. That can halve its permittivity. The other methods are in a less distorted form.", "r²SCAN+rVV10": 35.9, "r²SCAN": 33.0, "PBEsol": 35.7, "LDA": 65.8}, {"member": "Er", "note": "In r²SCAN+rVV10, r²SCAN and PBEsol the tetragonal cell has distorted with the cell's own period, and only 53 to 61% of the Hf and Zr that could have eight bonds keep them. That can halve its permittivity. The other methods are in a less distorted form.", "r²SCAN+rVV10": 37.8, "r²SCAN": 36.6, "PBEsol": 39.3, "LDA": 40.9}, {"member": "Lu", "note": "In r²SCAN+rVV10, r²SCAN and PBEsol the tetragonal cell has distorted with the cell's own period, and only 53 to 57% of the Hf and Zr that could have eight bonds keep them. That can halve its permittivity. The other methods are in a less distorted form.", "r²SCAN+rVV10": 36.6, "r²SCAN": 34.7, "PBEsol": 37.5, "LDA": 41.3}], "agreement": {"margin": 0.4, "all methods": {"on_each_member's_sign": {"agree": 8, "disagree": 0}, "on_each_pair's_order": {"agree": 13, "disagree": 10, "too_close_to_tell": 5}}, "r²SCAN against r²SCAN+rVV10": {"on_each_member's_sign": {"agree": 8, "disagree": 0}, "on_each_pair's_order": {"agree": 20, "disagree": 6, "too_close_to_tell": 2}, "mean_difference": -2.74, "mean_absolute_difference_as_percent_of_the_mean_size": 10.9, "mean_absolute_difference_in_changes_between_members_as_percent_of_their_mean_size": 84.0}, "PBEsol against r²SCAN+rVV10": {"on_each_member's_sign": {"agree": 8, "disagree": 0}, "on_each_pair's_order": {"agree": 21, "disagree": 6, "too_close_to_tell": 1}, "mean_difference": -1.29, "mean_absolute_difference_as_percent_of_the_mean_size": 8.1, "mean_absolute_difference_in_changes_between_members_as_percent_of_their_mean_size": 73.0}, "LDA against r²SCAN+rVV10": {"on_each_member's_sign": {"agree": 8, "disagree": 0}, "on_each_pair's_order": {"agree": 19, "disagree": 5, "too_close_to_tell": 4}, "mean_difference": 7.67, "mean_absolute_difference_as_percent_of_the_mean_size": 22.7, "mean_absolute_difference_in_changes_between_members_as_percent_of_their_mean_size": 137.6}}}, {"quantity": "the monoclinic phase's static permittivity normal to the film, with its long axis (when stress-free) at about 55° to the film's normal, its twofold axis at about 55° to the film's normal and the normal within its acute angle", "methods_and_checks": ["DFT, for one domain at 0 K, from structures that the learned potential PET-MAD proposed. Each functional has its own relaxations. Against measurements, the static permittivity of stress-free cells in r²SCAN+rVV10 had errors of −31 to +145% (8 values) in HfO2 and its alloys and −11 to +27% (6 values) in ZrO2 and its alloys."], "members": [{"member": "Al", "note": "In every method the monoclinic cell lies 34 to 39% of the way from the pure phase to the tetragonal phase, so its permittivity can be far from an undistorted one's.", "r²SCAN+rVV10": 19.5, "r²SCAN": 19.4, "PBEsol": 20.2}, {"member": "Ga", "note": "In every method the monoclinic cell lies 35 to 42% of the way from the pure phase to the tetragonal phase, so its permittivity can be far from an undistorted one's.", "r²SCAN+rVV10": 20.0, "r²SCAN": 19.5, "PBEsol": 20.3}, {"member": "Sc", "note": "In every method the monoclinic cell lies 36 to 43% of the way from the pure phase to the tetragonal phase, so its permittivity can be far from an undistorted one's.", "r²SCAN+rVV10": 21.6, "r²SCAN": 21.4, "PBEsol": 22.0}], "agreement": {"margin": 0.2, "all methods": {"on_each_member's_sign": {"agree": 3, "disagree": 0}, "on_each_pair's_order": {"agree": 2, "disagree": 0, "too_close_to_tell": 1}}, "r²SCAN against r²SCAN+rVV10": {"on_each_member's_sign": {"agree": 3, "disagree": 0}, "on_each_pair's_order": {"agree": 2, "disagree": 0, "too_close_to_tell": 1}, "mean_difference": -0.267, "mean_absolute_difference_as_percent_of_the_mean_size": 1.3, "mean_absolute_difference_in_changes_between_members_as_percent_of_their_mean_size": 19.0}, "PBEsol against r²SCAN+rVV10": {"on_each_member's_sign": {"agree": 3, "disagree": 0}, "on_each_pair's_order": {"agree": 2, "disagree": 0, "too_close_to_tell": 1}, "mean_difference": 0.467, "mean_absolute_difference_as_percent_of_the_mean_size": 2.3, "mean_absolute_difference_in_changes_between_members_as_percent_of_their_mean_size": 19.0}}}]}